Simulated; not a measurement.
{"formula": "Li2Ta4O11", "space_group": "R-3c", "property": "spin–orbit splittings at the band edges", "method": {"name": "r²SCAN with spin–orbit coupling", "program": "dft", "known_error": "In our tests on 11 semiconductors with no atom heavier than tellurium, r²SCAN's split-off energies were typically 5% under the measured ones (in Carrier and Wei, arXiv:cond-mat/0403409), while its gaps are usually too narrow, and its spin splittings have had only one test against measurement (Sakano et al., arXiv:1205.3005)."}, "notes": ["The bands, and so the gap, were made self-consistent with spin–orbit coupling, with no atom moved.", "The crystal has an inversion, which with time reversal keeps every level twofold, so no band's spins are split.", "Coordinates of k are in the reciprocal axes of the conventional cell.", "The remaining notes are on the crystal's structure and ground state.", "In a wide-gap oxide of Ti, V, Nb, Ta, Mo or W, the gap in r²SCAN is typically 0 to 15% below the measured edge of absorption, by our tests.", "With spin–orbit coupling a gap in r²SCAN is usually too narrow, so it needn't be nearer the real one than the gap without."], "structure": {"cell": {"a": 6.219, "c": 36.579}, "sites": [["Li", "12c", 0, 0, 0.1476], ["Ta", "6b", 0, 0, 0], ["Ta", "18e", 0.3586, 0, 0.25], ["O", "12c", 0, 0, 0.0933], ["O", "18e", 0.756, 0, 0.25], ["O", "36f", 0.0575, 0.2872, 0.531]], "relaxed_in": "r²SCAN", "starting_structure": "a calculated one from the Materials Project"}, "values": {"r²SCAN_gap_without_the_coupling_eV": 3.97, "r²SCAN_gap_with_the_coupling_eV": 3.85, "valence_top_at": "Γ", "conduction_bottom_at": "zone-boundary point k = (0, 0.5, 1)", "valence_spin_splitting_meV": 0, "valence_spin_splitting_coefficient_α_eV_Å": 0, "conduction_spin_splitting_meV": 0, "conduction_spin_splitting_coefficient_α_eV_Å": 0}, "ground_state": {"method": "r²SCAN", "program": "dft", "energy_above_hull_meV_per_atom": 31, "magnetic_order": "none"}, "notes_on_the_results": {"notes": ["Without the coupling, the conduction edge at the zone-boundary point k = (0, 0.5, 1) has three levels within 348 meV. With it, the second pair of levels there lies 314 meV higher than the first, and the third 424 meV higher. The closest fit to one threefold level has a split-off energy of 192 meV. That doesn't count as a value, since levels so far apart may be unrelated, and fit by chance.", "Without the coupling, the valence edge isn't a threefold level that lies clear of the other bands, so it gets no split-off energy."]}, "run_times": {"this_property": ["r²SCAN+SOC single point with band energies (34 atoms, 32 k-points, with a search for the band edges over many further k-points): 22 s on 16 vCPUs (AMD EPYC)."]}}